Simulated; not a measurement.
{"formula": "Ba8Rh3RuO16", "space_group": "I4/mmm", "property": "Mössbauer parameters", "of": {"nucleus": "99Ru"}, "method": {"name": "r²SCAN", "program": "dft", "known_error": "In our tests its isomer shifts missed 11 measured ones by 0.06 mm/s on average, of a range of 1.9."}, "notes": ["The parameters are for atoms at rest. Velocities are for the γ ray of 89.4 keV. The coupling is eQVzz, for the excited level's tabulated quadrupole moment Q of +231 mb (Stone, IAEA, INDC(NDS)-0833, 2021).", "The hyperfine field rests on the calculated magnetic order, leaves out its orbital and dipolar parts, which can be as large, and isn't given as a value. In our tests on two oxides, with parallel spins, it was 0.9 and 2.9 times the measured one.", "The isomer shift is against Ru metal, from the density at the nucleus by a straight line that is fitted to the measured shifts of 11 sites. Four of those are complex ions, which we calculated in salts of our own choice. We haven't compared this nucleus's calculated couplings with measured ones.", "The gradients are those of the magnetic state, whose order, uneven filling of the orbitals or slight distortion can give a site a gradient or an asymmetry that the structure's symmetry forbids.", "The gradient at Ru depends on how its open d shell is filled, which spin–orbit coupling, left out here, can change. In our tests on four salts of Fe with nearly degenerate d orbitals, the splittings were mostly 1.6 to 3 times too large.", "The remaining notes are on the crystal's structure and ground state.", "Without a U, r²SCAN can turn an insulating oxide or halide with moments into a metal.", "The ground state leaves out spin–orbit coupling, which is strong on Rh and Ru, and can change or remove the moments, and with them the order and any gap.", "r²SCAN can give a metal moments that are too large, or that the real one lacks, and can choose the wrong order."], "caution": "Some of these results are doubtful; see the notes after them.", "values": {"sites": {"Ru": {"isomer_shift_mm_per_s": -0.12, "quadrupole_coupling_mm_per_s": -0.42, "Vzz_1e21_V_per_m2": -5.37, "asymmetry": 0, "Vzz_axis": "along c (towards a neighbouring O)", "contact_hyperfine_field_T": null}}}, "structure": {"cell": {"a": 5.667, "c": 26.669}, "sites": [["Ba", "4e", 0, 0, 0.1779], ["Ba", "4e", 0, 0, 0.3211], ["Ba", "8g", 0, 0.5, 0.0728], ["Rh", "2a", 0, 0, 0], ["Rh", "4d", 0, 0.5, 0.25], ["Ru", "2b", 0, 0, 0.5], ["O", "4e", 0, 0, 0.0779], ["O", "4e", 0, 0, 0.4251], ["O", "8f", 0.25, 0.25, 0.25], ["O", "8g", 0, 0.5, 0.173], ["O", "8h", 0.255, 0.255, 0]], "relaxed_in": "r²SCAN", "starting_structure": "a guess, made by putting other elements into another crystal's structure, and relaxing or resizing it with learned potentials"}, "ground_state": {"method": "r²SCAN", "program": "dft", "energy_above_hull_meV_per_atom": 0, "magnetic_order": "ferromagnetic", "kind_of_order_is_decided_in_this_method": false}, "notes_on_the_results": {"notes": ["At Ru, a coarser mesh of k-points changes the quadrupole coupling by 0.04 mm/s.", "At Ru the calculation gives a contact hyperfine field of −44.7 T, counted as positive along the crystal's net spin moment.", "By Löwdin's projections, Ru's d orbitals hold 6.08 electrons, and dxy + dx²−y² − (dxz + dyz)/2 − dz² is −0.06, with z along the axis of Vzz. These counts move charge from anions to cations, so they compare only between sites with like neighbours, and to about 0.03 electron. A positive imbalance makes Vzz more positive, but uneven p orbitals, which aren't counted, often outweigh it.", "The remaining notes are on the crystal's structure and ground state.", "The magnetic order is undecided, since the lowest states are too close to rank with confidence."]}, "run_times": {"this_property": ["r²SCAN single point with electric field gradients, 2 runs (28 atoms, spin-polarised): 54 s (128 k-points) and 74 s (243 k-points) on 16 vCPUs (Intel Xeon).", "r²SCAN single point (28 atoms, 200 k-points, spin-polarised): 68 s on 16 vCPUs (AMD EPYC).", "Together these used 52 vCPU-minutes."]}}